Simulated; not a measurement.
{"formula": "YB6", "space_group": "Pm-3m", "property": "sound speeds, the Debye temperature, and rough estimates of the thermal conductivity", "method": {"name": "Christoffel's equation for sound, starting from the crystal as relaxed in rVV10", "program": "VASP 6.6.1", "run_in": "rVV10", "by_quantity": ["Debye temperature, longitudinal speed of sound, transverse speed of sound: rVV10, from the elastic constants"], "in_general": "The elastic constants, from strained cells in the ground state's own method, give the speeds and the Debye temperature. Cahill's model gives the conductivity of a glass, and Slack's formula a rough one for the crystal, with no scattering calculated and the anharmonicity guessed from Poisson's ratio. In our test on 51 measured crystals, with r²SCAN's elastic constants, Slack's was typically off by a factor of 2.6, either way. The ground state's own program gives the stresses. Our own scripts fit the elastic constants to them, and apply the published formulas."}, "values": {"longitudinal_sound_speed_of_a_polycrystal_in_km/s": 8.64, "shear_sound_speed_of_a_polycrystal_in_km/s": 4.59, "Debye_mean_of_the_sound_speeds_in_km/s": 4.65, "highest_sound_speed_in_any_direction_in_km/s": 11.06, "lowest_sound_speed_in_any_direction_in_km/s": 3.04, "acoustic_impedance_of_a_polycrystal_in_MRayl": 32.0, "Debye_temperature_from_the_elastic_constants_in_K": 646, "least_lattice_thermal_conductivity_at_300_K_by_Cahill's_model_in_W/(m_K)": 1.53, "lattice_thermal_conductivity_at_300_K_by_Slack's_formula_in_W/(m_K)": null}, "structure": {"cell": {"a": 4.101}, "sites": [["Y", "1a", 0, 0, 0], ["B", "6f", 0.199, 0.5, 0.5]], "relaxed_in": "rVV10", "starting_structure": "a calculated one from the Materials Project"}, "notes_on_the_results": {"notes": ["Sound, from the elastic constants by VASP's rVV10: in a polycrystal 8.64 km/s lengthwise and 4.59 in shear, from a bulk modulus of 172 GPa, a shear modulus of 78.1 GPa and a density of 3.70 g/cm³. Its acoustic impedance is 32.0 MRayl.", "The three waves' speeds in km/s are 11.06, 3.04 and 3.04 along a. Over all directions they range from 3.04 to 11.06.", "Debye temperature: 646 K, from a mean speed of 4.65 km/s, which is over the single crystal's directions and weights the slowest waves most.", "Cahill's model gives 1.53 W/(m K) at 300 K for the conductivity that its lattice would have as a glass, which is roughly the least that it could have.", "In rVV10 it is a metal, whose electrons carry and scatter heat, so Slack's estimate is left out."]}, "run_times": {"this_calculation": ["The learned potential PET-OMat, finite-difference Hessian to precondition DFT's relaxation, 2 runs (7 atoms): 5 s each on 4 vCPUs (AMD EPYC).", "VASP, rVV10 relaxation in a fixed cell for the elastic constants, 2 runs (7 atoms, 17×17×17 k-mesh, 3 steps): 4.5 to 6.6 min each on 16 vCPUs (Intel Xeon).", "Together these used 3.0 vCPU-hours."]}}